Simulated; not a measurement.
{"molecule": "SiH3(dmp)", "what": "The cross section and rate for the ionisation of (3-dimethylaminopropyl)silane by electrons, with its polarisability, in the gas", "formula": "C5H15NSi", "ligands": {"dmp": "3-dimethylaminopropyl"}, "about": "Each species is calculated as one molecule in vacuum, in its lowest form found. Molecules are chosen to fill series, and some have never been made.", "series": ["The ions of Si(dmp)X3, in the gas", "The ions of SiH3X, in the gas"], "method": {"structure": "The lowest form found of the neutral, a singlet, from starts that the learned potential OrbMol-v2 proposed. It was relaxed in ωB97X-D3(BJ), in PySCF.", "cross_section": "The binary-encounter-Bethe (BEB) model of Kim and Rudd (Phys. Rev. A 50, 3954), a formula with no fitted constant, on the binding and kinetic energies of Hartree–Fock orbitals from PySCF 2.15.1. Those are in def2-TZVP. The level with the largest share (98%) of the orbital that ωB97X-D3(BJ)'s ion lacks is moved to ωB97M-V's vertical ionisation energy, as is any that lies above that, and the others keep Hartree–Fock's energies, which are often too deep. The rates depend strongly on those levels, so they're rougher than the peak. It's the total over all the ions that a collision gives, but leaves out excitation followed by autoionisation. Orbitals of like energies are listed together. Atoms beyond Ne have that basis uncontracted, and SBKJC core potentials, after Huo and Kim (Chem. Phys. Lett. 319, 576). Ionisation from those cores is left out.", "on_G₀W₀'s_levels": "The same sum, on ωB97X-D3(BJ)'s orbitals in that basis, with their binding energies from PySCF's G₀W₀ (density-fitted, by analytic continuation), and with no level moved. Each estimates a band of the photoelectron spectrum, without spin–orbit coupling, though beyond about 20 eV a real band often breaks up into satellites. Levels that DFT puts deeper than 40 eV only keep DFT's energies, and are marked so. A level's make-up is Löwdin's, in the free atoms' orbitals.", "dipole_and_polarisability": "ωB97M-V without its VV10 term, in PySCF, with all electrons in x2c-TZVPPall and diffuse functions. The polarisability is the electronic part alone, from the dipole in small static fields."}, "checks_against_measurements": ["On 13 measured peak cross sections of main-group molecules (etchants, CO2 and halides of Si, Ga, Ge and Sn), BEB on Hartree–Fock's levels is off by a mean of 1.54 Å² (20.6%), and it misses the limits that were set beforehand (20% in values, 50% in their differences, and 85% of those with the right sign). Its mean signed error is -9.8%, and its largest is 3.71 Å². Its differences between related molecules are 38% off, and 10 of the 11 that are clearly not zero have the right sign. On those 13, BEB on G₀W₀'s levels is off by 22.7%, and misses the limits too. On 7 more (alcohols, oxides of nitrogen and C2H2), which are too few to judge, the two are off by 12.5% and 20.6%, or 16.1% and 19.5% with a rough value for SiMe4.", "The rates, and the cross sections away from the peak, aren't checked.", "On 240 measured photoelectron bands up to 20 eV, of 50 small closed-shell molecules with no metal (matched in order), G₀W₀ is off by a mean of 0.24 eV (1.6%) and at most 1.0 eV, which passes the limit of 3% that was set beforehand. On 58 measured first bands of closed shells, many with heavy atoms, G₀W₀ is off by a mean of 0.15 eV (1.3%) and at most 0.5 eV, which passes the limit of 3% that was set beforehand. Radicals' aren't checked.", "On 16 measured polarisabilities (of hydrides, halides, three metallocenes and OsO4), ωB97M-V is off by a mean of 0.31 Å³ (3.6%), which passes the limit of 6% that was set beforehand, as do its trends. It had no case like this one, so this counts as unchecked."], "vertical_ionisation_energy_eV": {"ωB97M-V": 8.42, "PBE0-D3(BJ)": 8.17, "r²SCAN-D4": 8.02, "B2GP-PLYP-D3(BJ)": 8.4, "CCSD(T)": 8.5}, "Hartree–Fock_orbitals_[binding_eV,kinetic_eV,electrons]": [[9.8, 41.3, 2, "moved to the ionisation energy"], [11.4, 27.5, 2], [12.0, 20.2, 2], [12.3, 19.9, 2], [13.0, 28.7, 2], [13.3, 32.7, 2], [13.9, 33.5, 4], [14.3, 29.4, 2], [15.0, 27.2, 2], [15.6, 26.5, 2], [16.1, 26.5, 2], [16.8, 30.7, 2], [17.8, 26.4, 4], [18.8, 16.7, 2], [21.2, 34.9, 2], [23.1, 35.3, 2], [25.5, 36.0, 2], [26.0, 36.7, 2], [28.6, 35.9, 2], [33.7, 45.8, 2], [305.8, 435.9, 10], [423.3, 601.9, 2]], "BEB_cross_section_Å²": {"10 eV": 0.27, "12 eV": 0.666, "15 eV": 2.43, "20 eV": 6.71, "30 eV": 13.3, "50 eV": 18.6, "70 eV": 19.7, "100 eV": 19.0, "200 eV": 14.9, "500 eV": 8.67, "1000 eV": 5.23}, "its_peak": {"eV": 73, "Å²": 19.7}, "BEB_rate_coefficient_for_Maxwellian_electrons_m³_per_s": {"kT = 2 eV": {"value": 4.8e-16, "with_the_methods'_highest_and_lowest_ionisation_energies": [4.6e-16, 5.7e-16]}, "kT = 3 eV": {"value": 3.7e-15, "with_the_methods'_highest_and_lowest_ionisation_energies": [3.6e-15, 4e-15]}, "kT = 5 eV": {"value": 2.4e-14, "with_the_methods'_highest_and_lowest_ionisation_energies": [2.4e-14, 2.6e-14]}, "kT = 10 eV": {"value": 1.3e-13, "with_the_methods'_highest_and_lowest_ionisation_energies": [1.3e-13, 1.3e-13]}}, "on_G₀W₀'s_levels": {"G₀W₀_levels_[binding_eV,kinetic_eV,electrons,make-up]": [[8.7, 42.8, 2, "58% N 2p, 28% H 1s"], [10.7, 27.9, 2, "52% C 2p, 23% H 1s"], [11.4, 20.4, 2, "52% H 1s, 29% Si 3p"], [11.7, 20.7, 2, "58% H 1s, 23% Si 3p"], [12.2, 28.7, 2, "43% C 2p, 42% H 1s"], [12.5, 32.6, 2, "64% C 2p, 23% H 1s"], [13.0, 35.4, 2, "53% C 2p, 26% H 1s"], [13.4, 31.5, 4, "56% C 2p, 34% H 1s"], [14.2, 28.0, 2, "58% C 2p, 34% H 1s"], [14.6, 27.0, 2, "60% C 2p, 31% H 1s"], [15.0, 27.0, 2, "59% C 2p, 31% H 1s"], [15.6, 31.5, 2, "50% C 2p, 23% H 1s"], [16.4, 27.2, 4, "52% C 2p, 24% H 1s"], [17.2, 16.7, 2, "33% H 1s, 27% C 2p"], [19.1, 35.5, 2, "33% H 1s, 30% C 2p"], [20.5, 35.7, 2, "30% C 2s, 29% H 1s"], [22.4, 36.9, 2, "46% C 2s, 25% H 1s"], [23.1, 37.7, 2, "46% C 2s, 30% H 1s"], [24.8, 36.7, 2, "58% C 2s, 21% H 1s"], [28.7, 46.5, 2, "41% N 2s, 28% C 2s"], [279.8, 435.5, 10, "99% C 1s", "DFT's"], [392.3, 601.4, 2, "100% N 1s", "DFT's"]], "BEB_cross_section_Å²": {"10 eV": 0.193, "12 eV": 0.764, "15 eV": 3.09, "20 eV": 8.11, "30 eV": 15.3, "50 eV": 20.9, "70 eV": 21.8, "100 eV": 21.0, "200 eV": 16.3, "500 eV": 9.4, "1000 eV": 5.65}, "its_peak": {"eV": 70, "Å²": 21.8}, "BEB_rate_coefficient_for_Maxwellian_electrons_m³_per_s": {"kT = 2 eV": 5.3e-16, "kT = 3 eV": 4.3e-15, "kT = 5 eV": 2.9e-14, "kT = 10 eV": 1.5e-13}, "agreement": "Its first level, at 8.73 eV, is 4% above ωB97M-V's vertical ionisation energy. Its peak is 11% above that on Hartree–Fock's levels, and its rate at kT = 3 eV is 18% above theirs."}, "in_ωB97M-V": {"dipole_moment_D": 2.31, "mean_polarisability_Å³": 15.1}, "atoms_in_ωB97X-D3(BJ)_Å": "Si 0.000 0.000 0.000; H 0.385 -1.131 -0.885; H -0.337 1.225 -0.771; H -1.302 -0.417 0.620; C 1.154 0.262 1.471; C 2.660 0.283 1.192; C 3.013 1.238 0.056; N 2.339 0.844 -1.179; C 2.989 -0.275 -1.843; C 2.147 1.956 -2.095; H 0.845 1.210 1.949; H 0.916 -0.527 2.203; H 3.220 0.580 2.096; H 3.007 -0.734 0.944; H 4.113 1.307 -0.084; H 2.661 2.248 0.322; H 4.002 -0.011 -2.214; H 3.083 -1.128 -1.157; H 2.377 -0.603 -2.697; H 1.565 1.620 -2.967; H 3.106 2.379 -2.460; H 1.578 2.756 -1.597", "run_times": ["ωB97X-D3(BJ) relaxations of a neutral species, with its vibrations, and its single points in four functionals and with spin–orbit coupling, and its ions at that structure, its Hartree–Fock orbitals and its dipole in small fields, in PySCF (22 atoms): 672 s on 8 vCPUs (AMD EPYC).", "ωB97X-D3(BJ) single points of a neutral and its cation, with the neutral's Hartree–Fock orbitals and G0W0 levels, in PySCF (22 atoms): 149 s on 8 vCPUs (AMD EPYC)."]}